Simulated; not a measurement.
{"formula": "CdZnSe2", "space_group": "P-4m2", "property": "point defect", "of": {"defect": "Li on Cd's site"}, "method": {"name": "HSE06 supercell at one k-point, with the atoms held where r²SCAN+rVV10 left them after a search in PBEsol, and corrected for its size", "program": "VASP 6.6.1, with our DFT code for the band gap and the permittivities, and pydefect 0.10.1 for the correction", "known_error": "Only two deep acceptors' levels were checked, which were 0.06 and 0.13 eV deeper than measured."}, "notes": ["Charges from +1 to −1 were calculated, in a supercell of 48 atoms whose images lie 11.0 Å apart. There, at one mean-value k-point, away from Γ, VASP relaxed seven defect structures with PBEsol, and then, with r²SCAN+rVV10, the best at each charge that the defect held. A relaxation stops, often at its first step in the second functional, once it is predicted to gain under 4 meV more in the first or 8 meV in the second, and that gain is counted. One that runs out of steps may have up to 50 meV left. The size correction (after Kumagai and Oba) uses a static permittivity of 9.6 to 9.8 by axis.", "This Li has no valence electron left to give once the defect's charge is −1, so at +1 the further holes are on the host's atoms, some of which may have formed a new bond. Only the nearest neighbours are listed, so longer bonds may be left out.", "The remaining notes are on the crystal's structure and ground state.", "The gap in r²SCAN+rVV10 is typically 20 to 30% too narrow, by our tests."], "caution": "Some of these results are doubtful; see the notes after them.", "values": {"host_band_gap_eV": 1.84, "stable_charges": [1, 0, -1], "transition_levels": [{"charges": "+1/0", "above_valence_band_eV": 0.01, "below_conduction_band_eV": 1.83}, {"charges": "0/-1", "above_valence_band_eV": 0.08, "below_conduction_band_eV": 1.76, "kind": "shallow acceptor"}]}, "structure": {"cell": {"a": 4.125, "c": 5.939}, "sites": [["Cd", "1a", 0, 0, 0], ["Zn", "1c", 0.5, 0.5, 0.5], ["Se", "2g", 0, 0.5, 0.2739]], "relaxed_in": "r²SCAN+rVV10", "starting_structure": "a calculated one from the Materials Project"}, "ground_state": {"method": "r²SCAN+rVV10", "program": "our DFT code", "energy_above_hull_meV_per_atom": 14, "magnetic_order": "none"}, "notes_on_the_results": {"notes": ["VASP then ran HSE06 on three of the defect's structures and on the perfect cell, with the atoms held. Those are the states that were stable in r²SCAN or might become so, and the hybrid hasn't tested any other charge. The valence-band top is the perfect cell's highest level, moved by r²SCAN's step from its k-point to the true top, and the gap of 1.8 eV is HSE06's by our DFT code.", "As the Fermi level rises through the gap, the defect's charge goes from +1 to 0, then −1. (+1/0) lies 0.01 eV above the valence-band top and 1.83 eV below the conduction-band bottom. (0/−1) is shallow: no deeper state of its hole was found, and a hydrogen-like model with a calculated band mass of 0.58 free-electron masses binds it by roughly 0.083 eV.", "Counting from the valence-band top, the study from r²SCAN+rVV10's energies, in the same gap, has (0/−1) shallow, about 0.083 eV from the valence-band top by a hydrogen-like model.", "At a charge of −1, it has 4 Se at 2.51 Å, where Cd had 4 Se at 2.63 Å. At a charge of +1, it has 4 Se at 2.39 to 2.56 Å, where Cd had 4 Se at 2.63 Å, and lies 0.4 Å off the site, and 2 Se atoms have moved 0.9 Å off their sites.", "A shallow level's depth isn't the hybrid's own, since the model takes its mass and permittivity from the study in r²SCAN. The level (+1/0) lies so near the valence-band top that the charge +1 may not be stable.", "The remaining notes are on the crystal's structure and ground state.", "Another structure of this formula, one built by analogy in space group I-42d, lies 10 meV per atom below the crystal."]}, "run_times": {"this_property": ["Our DFT code, r²SCAN single point, 2 runs (4 atoms): 8 s (96 k-points) and 8 s (392 k-points) on 4 vCPUs (AMD EPYC).", "Our DFT code, r²SCAN single point with band energies, 3 runs (4 atoms): from 6 s (96 k-points, bands at 3 k-points) to 13 s (245 k-points, bands at 4 k-points) on 4 vCPUs, summing to 28 s.", "Our DFT code, HSE06 single point (4 atoms, 245 k-points): 20 s on 16 vCPUs (AMD EPYC).", "Our DFT code, r²SCAN DFPT Γ-point phonons, permittivity and Born charges with their ground state (4 atoms, 216 k-points, 1,000-point k-mesh for the density and further k-points of its own for the field's response): 3.3 min on 4 vCPUs (Intel Xeon).", "pydefect, finite-size charge corrections, 9 runs: 2 to 3 s each on 4 vCPUs (AMD EPYC), summing to 21 s.", "Its runs, timed or not, include those on the perfect crystal, and the semilocal search for the defect's structures."]}}